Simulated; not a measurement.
{"formula": "Sn3As2P", "space_group": "I4/mmm", "property": "plasma frequency and Fermi velocity", "method": {"name": "r²SCAN", "program": "The DFT code and BoltzTraP2 26.3.1", "known_error": "In our tests on 28 metals, its plasma frequencies missed the measured ones by 13% in the median and were mostly too high, most of all in the magnets Fe and FeSn, at 1.7 and 2.6 times the measured."}, "notes": ["BoltzTraP2 interpolated the bands from 918 irreducible k-points. The sums over the Fermi surface are at 300 K, without spin–orbit coupling. The plasma frequency is Drude's, unscreened. All electrons are taken to have one mean free path λ, which isn't calculated. Correlations that make electrons heavier are left out."], "structure": {"cell": {"a": 4.026, "c": 17.053}, "sites": [["Sn", "2a", 0, 0, 0], ["Sn", "4e", 0, 0, 0.3377], ["As", "4e", 0, 0, 0.1665], ["P", "2b", 0, 0, 0.5]], "relaxed_in": "r²SCAN", "starting_structure": "a calculated one from the Alexandria database"}, "values": {"plasma_frequency_eV": 8.56, "rms_fermi_velocity_1e5_m_per_s": 14.3, "resistivity_times_mean_free_path_1e-16_ohm_m2": 9.72, "lowest_plasma_frequency_eV": 8.4, "highest_plasma_frequency_eV": 8.63, "resistivity_times_mean_free_path_along_best_axis_1e-16_ohm_m2": 9.46, "resistivity_times_mean_free_path_along_worst_axis_1e-16_ohm_m2": 10.3}, "ground_state": {"method": "r²SCAN", "program": "dft", "energy_above_hull_meV_per_atom": 40, "magnetic_order": "none"}, "notes_on_the_results": {"notes": ["The plasma frequency is 8.63 eV in the ab plane and 8.40 along c, with a root mean square of 8.56. On their own k-mesh, these sums have 0.32 states per eV and atom at the Fermi level.", "The resistivity times λ is 9.46 × 10⁻¹⁶ Ω m² in the ab plane and 10.3 along c, with a harmonic mean of 9.72."]}, "run_times": {"this_property": ["r²SCAN single point with band energies, 2 runs (6 atoms, 400 k-points): 6 s (bands at 60 k-points) and 19 s (bands at 157 k-points) on 4 vCPUs (AMD EPYC).", "r²SCAN single point with band energies, 5 runs (6 atoms, 400 k-points): from 7 s (bands at 351 k-points) to 14 s (bands at 918 k-points) on 16 vCPUs (AMD EPYC), summing to 49 s.", "BoltzTraP2, band interpolation and Boltzmann transport, 4 runs (6 atoms, 3 bands): from 8 s (157 irreducible k-points) to 14 s (918 irreducible k-points) on 4 vCPUs (AMD EPYC), summing to 42 s.", "Together these used 18 vCPU-minutes."]}}